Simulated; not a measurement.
{"formula": "La2CoO5", "space_group": "Pnma", "property": "magnetic ground state among collinear orders", "method": {"name": "r²SCAN+U (U = 2.3 eV on Co)", "program": "dft", "known_error": "On oxides and halides with a U in our tests, it told rightly whether a magnet has a net moment or is an antiferromagnet in 158 of 184, missed measured ordered moments by 0.3 μB on average, and gave an order to 10 of 11 that really have none. Its competing phases and elements may have used any of our builds. Put on one zero, their energies agreed within 0.13 meV per atom in nine of ten, but about one magnetic run in fifty ended in another state."}, "notes": ["The moments are spins alone, and a site's is that within a sphere whose radius is about 0.4 of its atom's shortest bond.", "A label such as O1 counts that element's sites, in the structure's order."], "caution": "Some of these results are doubtful; see the notes after them.", "structure": {"cell": {"a": 10.848, "b": 4.001, "c": 11.092}, "sites": [["La", "4c", 0.0726, 0.25, 0.2135], ["La", "4c", 0.1376, 0.25, 0.5653], ["Co", "4c", 0.2121, 0.25, 0.8661], ["O", "4c", 0.0554, 0.25, 0.7972], ["O", "4c", 0.2118, 0.25, 0.0241], ["O", "4c", 0.2521, 0.25, 0.3676], ["O", "4c", 0.2975, 0.25, 0.7269], ["O", "4c", 0.4814, 0.25, 0.0949]], "relaxed_in": "r²SCAN+U (U = 2.3 eV on Co)", "starting_structure": "a guess, made by putting other elements into a known structure and scaling its cell"}, "values": {"magnetic_order": "antiferromagnetic", "kind_of_order_is_decided_in_this_method": false, "net_moment_μB_per_formula_unit": 0.0, "site_moments_μB": {"Co": [2.35, -2.35], "O1": [0.13, -0.13], "O2": [0.18, -0.18], "O3": [0.08, -0.08], "O4": [0.05, -0.05]}, "list_of_orders": [{"order": "the ground state's order (spins opposed in none of the Co–Co pairs at 4.00 Å, all at 5.83 Å and all at 5.95 Å)", "energy_meV_per_magnetic_atom": -1.8}, {"order": "parallel spins", "energy_meV_per_magnetic_atom": 0}, {"order": "spins opposed in none of the Co–Co pairs at 4.00 Å, all at 5.83 Å and half at 5.95 Å", "energy_meV_per_magnetic_atom": 6.5}, {"order": "spins opposed in none of the Co–Co pairs at 4.00 Å, none at 5.83 Å and half at 5.95 Å", "energy_meV_per_magnetic_atom": 7.0}, {"order": "spins opposed in all of the Co–Co pairs at 4.00 Å, half at 5.83 Å and half at 5.95 Å", "energy_meV_per_magnetic_atom": 53}]}, "ground_state": {"method": "r²SCAN+U", "program": "dft", "energy_above_hull_meV_per_atom": 94}, "notes_on_the_results": {"notes": ["By their coarse meshes of k-points, the list's energies can be several meV off.", "The magnetic order is undecided, since the lowest states are too close to rank with confidence. One of them has a net moment of 3.0 μB per formula unit, and the values are for another. Spins are parallel out to 4.00 Å, and opposed in all of the Co–Co pairs at 5.83 Å and in all at 5.95 Å. The spins form alternating (010) layers, 2.0 Å apart. The pairs that O bridges at over 140° are Co–O–Co at 4.00 Å (158°), all parallel.", "This is the lowest state found from 11 collinear starts. The list's distances and energies, per Co, are from rougher runs with fewer k-points, on the structure relaxed from parallel spins. With the full k-points, and relaxed only where that promised a gain, this state lies 1.3 meV per Co below parallel spins. Relaxing this order promised next to no gain, so its structure is the one to which the parallel start relaxed. The list leaves out further states, from +7.6 up.", "The electrons with a U may settle in several states, and this is the lowest that a search found in this cell.", "The crystal comes out as a metal with its U, which suits insulators: a U favours moments, and an order of charges or orbitals that would open a gap can be missed."]}}